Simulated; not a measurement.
{"property": "XPS core-level shifts at a defect", "host": "monoclinic ZrO₂", "formula": "ZrO2", "space_group": "P2_1/c", "defect": "Ga on a site of Zr next to N on a site of O", "symbol": "Ga_Zr–N_O(+2)", "charge": 2, "series": ["Core-level shifts of Ga in monoclinic ZrO₂", "Core-level shifts of N in monoclinic ZrO₂", "Core-level shifts of the host's atoms around a guest on a site of Zr next to N on a site of O in monoclinic ZrO₂"], "method": "Every value is calculated by DFT, and not measured, in the plane-wave PAW program VASP 6.6.1. The cell has 144 sites, on a lattice from r²SCAN in our DFT code, with one mean-value k-point, a cutoff of 410 eV, a finer grid for the density than usual and the PAW files Ga_d_GW, N, O and Zr_sv. The start is the lowest state of this charge in an earlier search of many sites, shapes and spins, in r²SCAN and HSE06. Its relaxation is in the meta-GGA r²SCAN, as a closed shell. That state's bonds, charges and core levels are used to choose at most three atoms, within 5.5 Å of the defect. On that structure, r²SCAN, the screened hybrid HSE06 and the GGA PBEsol give each one's binding energy as the difference of two total energies (ΔSCF), without and with a whole core hole. Its electron leaves the cell, the valence electrons relax, and the atoms and the other core electrons are held. The hole has no spin, and there is no spin–orbit coupling. Such an energy holds a constant of the PAW file, so only its shift is given, from a reference in the same supercell. Our own code aligns each cell with the perfect one by its far atoms' core levels, and takes out the potential of a charged defect's images, as Kumagai and Oba's point charges (Phys. Rev. B 89, 195205) in the crystal's calculated static permittivity. Bader charges are from critic2, with the smooth valence density summed in the whole density's basins, so they can differ from all-electron ones. The warm-ups start from neutral atoms' density, which in a charged cell draws a harmless warning from VASP's mixer (BRMIX).", "definitions": "A positive shift is to a higher binding energy. It's that between two peaks of one sample, with one Fermi level, in the limit of few defects. A defect that moves the Fermi level also moves all the peaks together, which isn't counted. A charged defect's own potential is counted, with no screening by free carriers or by a nearby defect of the other sign. The initial-state part is from the Kohn–Sham core level in the ground state, and the screening part is the rest, which is negative where the electrons screen the hole better than at the reference. The final state is the one that an SCF with a closed shell reached, and there are no satellites, widths or intensities. Few atoms lie beside a dilute defect, so a shift doesn't show that its peak could be seen. A small v is a vacancy.", "lab_check": "This method missed its lab check, whose mark was a mean miss of 25%. On 36 shifts of a host's atom with one or two known bonds changed, r²SCAN's mean miss was 0.63 eV, or 56% of the measured shifts' mean size (59% in HSE06 and 52% in PBEsol). Of the 34 that were measured at 0.3 eV or more, it gave 33 the right sign and 1 almost no shift, but it gave the smaller shift of Si–H in silicon the wrong sign. All are lines of O, C, Si, Ge or As, so no metal's line was checked, and none was measured at a lone defect in a bulk crystal. They are of the same bond at a surface, at an interface or in a film, where its strain, screening and charge differ. Our shift was too large in 13 of the 14 where our defect was charged (mostly O–H), and too small in 15 of the 22 where it was neutral. On 6 shifts between two forms of a guest, mostly in heavily doped or implanted samples, r²SCAN's mean miss was 2.55 eV (89%), with every sign right. Most of that miss is from two shifts in SiO₂ between forms of opposite charge, which it made about 2.5 times too large.", "known_error": "In our tests in r²SCAN, a cell about twice as large moved 35 shifts at 16 charged defects by a mean 0.02 eV (1.5% of their mean size) and at most 0.08, and 12 shifts at 6 neutral ones by a mean 0.04 eV (6%) and at most 0.15, at a deep defect in silicon. A cutoff of 600 eV with harder PAW files for the light elements moved 20 shifts by a mean 0.01 eV (0.7%). Like atoms' core levels in the perfect cells differ by up to 0.04 eV, and mostly by under 0.01, so a shift of under 0.1 eV means little. Searching 61 defects again, with three times the random moves, found a lower state at 7 of their 183 stable charges (4%).", "lines": [{"line": "Ga 2p", "atom": "Ga1", "which": "the defect's own Ga", "neighbours_in_r²SCAN": "4 O at 1.89 to 1.99 Å and 1 N at 1.91 Å", "Bader_charge_in_r²SCAN_e": 1.89, "against": "the line of Ga_Zr(-1) in the same crystal", "shift_eV": {"r²SCAN": 0.47, "HSE06": 0.48, "PBEsol": 0.5}, "agreement_between_methods": "The three methods agree on the sign. They span 0.03 eV, or 6% of their mean size.", "parts_in_r²SCAN_eV": {"initial_state": 0.6, "screening": -0.13}, "alignment_and_images_included_in_r²SCAN_eV": 0.48, "reference_sites_in_r²SCAN": [{"neighbours": "6 O at 1.93 to 2.25 Å", "Bader_charge_e": 1.99}]}, {"line": "N 1s", "atom": "N2", "which": "the defect's own N", "neighbours_in_r²SCAN": "2 O at 1.42 to 1.46 Å, 1 Ga at 1.91 Å and 1 Zr at 2.43 Å", "Bader_charge_in_r²SCAN_e": -0.19, "against": "the line of N_O(-1) in the same crystal", "shift_eV": {"r²SCAN": 6.11, "HSE06": 6.2, "PBEsol": 5.87}, "agreement_between_methods": "The three methods agree on the sign. They span 0.33 eV, or 5% of their mean size.", "parts_in_r²SCAN_eV": {"initial_state": 5.47, "screening": 0.64}, "alignment_and_images_included_in_r²SCAN_eV": 0.39, "reference_sites_in_r²SCAN": [{"neighbours": "4 Zr at 2.11 to 2.19 Å and 4 O at 2.59 to 2.72 Å", "Bader_charge_e": -1.69}]}, {"line": "Zr 3d", "atom": "Zr9", "which": "the Zr whose bonds the defect changes most, or one of several such, which is on or near a site of its own, 2.2 Å from the nearest part of the defect", "neighbours_in_r²SCAN": "6 O at 2.03 to 2.25 Å and 1 N at 2.43 Å", "Bader_charge_in_r²SCAN_e": 2.62, "against": "the line of Zr in the perfect crystal", "shift_eV": {"r²SCAN": 0.3, "HSE06": 0.35, "PBEsol": 0.28}, "agreement_between_methods": "The three methods agree on the sign. They span 0.07 eV, or 23% of their mean size.", "parts_in_r²SCAN_eV": {"initial_state": 0.4, "screening": -0.1}, "alignment_and_images_included_in_r²SCAN_eV": 0.23, "reference_sites_in_r²SCAN": [{"neighbours": "7 O at 2.05 to 2.27 Å", "Bader_charge_e": 2.67}]}], "structure_in_r²SCAN": {"shape": "One Ga lies 0.68 Å from a 7-fold site of Zr, with 4 O at 1.89 to 1.99 Å and 1 N at 1.91 Å. One N lies between the sites, with 2 O at 1.42 to 1.46 Å, 1 Ga at 1.91 Å and 1 Zr at 2.43 Å. A 3-fold site of O is empty, 2.58 Å from the Ga and 1.53 Å from the N. Those two atoms are 1.91 Å apart. The empty site of O is of kind 2 of 2, which has 3 Zr at 2.05 to 2.16 Å in the perfect crystal.", "largest_force_eV_per_Å": 0.03, "triplet_above_the_closed_shell_at_this_structure_and_k_point_eV": 3.9, "nearest_and_most_shifted_atoms": {"columns": "atom, x, y and z (Å from the defect's middle), Bader charge (e), and initial-state shift (eV; Ga 2p, N 1s, O 1s and Zr 3d) from its own site in the perfect crystal, or for one of the defect's own atoms from its reference", "rows": ["Ga1 1.390 -0.154 0.281 +1.89 +0.60", "N2 -0.398 -0.624 -0.189 -0.19 +5.47", "O3 -0.680 -1.640 0.755 -0.88 +1.83", "O4 -0.236 -1.236 -1.500 -0.90 +2.18", "O5 1.509 1.193 1.602 -1.34 +0.44", "O6 2.330 -1.429 -0.834 -1.35 +0.46", "O7 1.878 1.242 -1.017 -1.35 +0.43", "O8 1.863 -1.352 1.795 -1.35 +0.49", "Zr9 -1.805 0.038 -2.054 +2.62 +0.40", "Zr10 -2.282 2.439 0.716 +2.64 +0.50", "O11 -3.074 1.243 -0.901 -1.38 +0.75", "O12 -1.348 1.492 2.348 -1.31 +0.44", "O13 -0.528 1.519 -2.617 -1.32 +0.48", "O14 -2.915 -1.476 -0.806 -1.35 +0.32", "O15 -0.439 3.298 0.822 -1.31 +0.44", "O16 4.170 0.792 -0.105 -1.31 +0.27", "Zr17 1.233 -2.545 -2.444 +2.69 +0.51", "Zr18 0.319 -2.465 2.800 +2.68 +0.49", "O19 -3.271 3.842 1.847 -1.34 +0.65"]}, "references": {"Ga_Zr(-1)": "One Ga lies on a 7-fold site of Zr, with 6 O at 1.93 to 2.25 Å.", "N_O(-1)": "One N lies on a 4-fold site of O, with 4 Zr at 2.11 to 2.19 Å and 4 O at 2.59 to 2.72 Å. The site of O that holds N is of kind 1 of 2, which has 4 Zr at 2.15 to 2.27 Å in the perfect crystal."}, "primitive_cell_Å": ["5.1534 0.0000 -0.0098", "0.0000 5.2249 0.0000", "-0.8617 0.0000 5.2606"], "supercell_matrix": [[-1, -2, -1], [1, -2, 1], [-2, 1, 1]], "nearest_image_Å": 12.5}, "run_times": ["r²SCAN relaxation in VASP, with core levels and a triplet's single point, 3 runs (144 atoms): 810 to 1,175 s each on 16 vCPUs (AMD EPYC).", "r²SCAN relaxation of the perfect cell in VASP, with core levels (144 atoms): 244 s on 16 vCPUs (Intel Xeon).", "r²SCAN single point in VASP, and its Bader charges in critic2, 4 runs (144 atoms): 308 to 491 s each on 16 vCPUs (AMD EPYC, Intel Xeon).", "r²SCAN single points without a core hole and with each, in VASP, from a semilocal warm-up, 5 runs (144 atoms): 432 to 1,273 s each on 16 vCPUs (AMD EPYC, Intel Xeon).", "HSE06 single point without a core hole, in VASP, from a semilocal warm-up, 4 runs (144 atoms): 681 to 1,865 s each on 16 vCPUs (AMD EPYC, Intel Xeon).", "HSE06 single point with a core hole, in VASP, from a semilocal warm-up, 8 runs (144 atoms): 877 to 1,932 s each on 16 vCPUs (AMD EPYC).", "PBEsol single points without a core hole and with each, in VASP, from a semilocal warm-up, 5 runs (144 atoms): 259 to 665 s each on 16 vCPUs (AMD EPYC).", "PBEsol single point without a core hole, in VASP, from a semilocal warm-up (144 atoms): 203 s on 16 vCPUs (AMD EPYC)."]}